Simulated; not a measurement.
{"title": "SiH₃* → SiH* + H₂(g), at two bonded surface atoms (Ge–SiH₃ and Ge–H) on otherwise H-covered Si(110)", "sort": "elimination from an adsorbed fragment", "process": "epitaxy on Si from the vapour, or its doping, pretreatment or contamination", "equation": "SiH₃* → SiH* + H₂(g)", "surface": "H-covered Si(110): unreconstructed. Each dangling bond bears H, except at the reacting site. The site is two bonded surface atoms (Ge and Ge), of which the first bears SiH₃ and the second H. In the equation, * marks a group on the surface.", "series": [{"series": "elimination from an adsorbed fragment, as the reaction changes (crystal: Si; face: (110); cover of the other sites: H; site: two bonded surface atoms; site's atoms: Ge and Ge)", "what_changes": "the reaction", "here": "SiH₃* → SiH* + H₂(g), at two bonded surface atoms (Ge–SiH₃ and Ge–H)"}, {"series": "elimination from an adsorbed fragment, as the face changes (reaction: SiH₃* → SiH* + H₂(g); crystal: Si; cover of the other sites: H; site's atoms: Ge and Ge)", "what_changes": "the face", "here": "(110), at two bonded surface atoms (Ge–SiH₃ and Ge–H)"}, {"series": "elimination from an adsorbed fragment, as the site's atoms change (reaction: SiH₃* → SiH* + H₂(g); crystal: Si; face: (110); cover of the other sites: H; site: two bonded surface atoms)", "what_changes": "the site's atoms", "here": "at two bonded surface atoms (Ge–SiH₃ and Ge–H)"}], "method": {"slab": "The slab has 5 atomic layers, and was built at the bulk's r²SCAN+rVV10 lattice constants. Its lowest layer is held, as is the underside's ending of H. The top's reconstruction and cover were chosen, and weren't tested against others. For this record DFT relaxed all but the 24 held atoms of the slab's 87 (Ge₂Si₅₉H₂₆), in a periodic cell of 11.53 by 10.87 Å at 90° (1.25 nm²) that is 25 Å high.", "dft": "Plane-wave PAW DFT in our DFT code, with a cutoff of 510 eV (around which the plane waves fade out), a 2×2 mesh of k-points shifted from Γ by 0.5 and 0.5 of a step, Gaussian smearing of 0.02 eV and a dipole correction. Each gas is one molecule in a box, at the same cutoff. Structures were converged on r²SCAN+rVV10's own forces, to 0.03 eV/Å unless a doubt says otherwise, by our optimiser, in which a learned potential only chooses the next point. Each energy is then a single point with a search for lower electronic states, magnetic ones included. The values in HSE06-D3(BJ), rev-vdW-DF2, RPBE and ωB97M-V are such single points on r²SCAN+rVV10's structures, and not those methods' own minima or saddles. RPBE has no dispersion term, so can put a state that dispersion binds, as it does a large adsorbed molecule, far too high.", "search": "Paths were searched with the potential PET-MAD (PET-MAD-S 1.6, learned from r²SCAN without spin), with D3(BJ) added. From 3 choices of reacting atoms it relaxed 109 poses with the bonds half made, tried to climb from 15 of them to saddles, and drove the bonds from 10 other starts, and found 21 paths, repeats included. 4 of the lowest paths were then tried in DFT. The record gives one that runs downhill from the gas if there is one, and otherwise the lowest, preferring those without side reactions. Each saddle has a negative curvature in DFT, and was followed down on both sides. A lower path, or another reaction altogether, may exist.", "clusters": "A value “on a cluster” is the slab's in ωB97M-V, plus the named method's less ωB97M-V's on H10GeSi2, which is cut from each structure around the reacting atoms, with H on its 6 cut bonds. A gas is its own cluster. Those runs are our DFT code's, all-electron and scalar-relativistic, with the functionals in x2c-TZVPPall with added diffuse functions, and with no counterpoise correction. CCSD(T) is on restricted Hartree–Fock orbitals, with a frozen core and frozen natural orbitals, in x2c-TZVPPall, and MP2 adds the step to x2c-QZVPPall with diffuse functions, without extrapolating. Whatever the cluster leaves out, such as most of a molecule's binding by dispersion, stays the hybrid's. As a test of the cut, the change from r²SCAN+rVV10 to ωB97M-V in the barrier differs by 0.01 eV between cluster and slab, or 1% of that value.", "zero_point_terms": "They are harmonic, from the vibrations of 5 atoms at and around the reacting bonds, with all the others held. Each is for r²SCAN+rVV10's own states, and needn't suit a method whose value is between others.", "warnings": "The optimiser's points go through the program's interface for dynamics, which can warn of a trajectory's energy whenever the search jumps to an unrelated structure. A real change of electronic state at a given structure shows against its single point, and is then listed as a doubt."}, "known_errors": ["This sort of step hasn't been checked against measurements. Where 17 of our saddles' energies from the gas were set against experiments, mostly for small molecules on silicon and metals, r²SCAN+rVV10 was off by 0.38 eV on average (70% of their mean size), and too low in 16. On the same structures the error was 0.30 eV (55%) in rev-vdW-DF2, 0.28 eV (51%) in RPBE.", "In 94 random steps of this kind, a second search with two to four times the tries found a path more than 0.1 eV lower, or one with no barrier, in 6, where barriers averaged 1.0 eV. Six slower ones hadn't ended, and neither search can find a mechanism that wasn't among its routes.", "On our structures, mostly of non-metals, VASP's single points repeated 133 of r²SCAN+rVV10's barriers to 0.008 eV on average (1% of their mean size), and 159 reaction energies to 0.012 eV (1%). A finer k-mesh moved such values by under 0.01 eV on average (under 1%), and by 0.17 eV at most.", "Energies are electronic ones, extrapolated to no smearing, with no zero-point, thermal or entropy terms and no spin–orbit coupling. They hold for this slab and coverage, and the slab's size wasn't varied for this case."], "reacting_bonds": {"site_and_mechanism": "the group's H leaves with one of its own H atoms", "bonds_to_form": ["H87–H85"], "bonds_to_break": ["Si84–H87", "Si84–H85"]}, "outcome": "Two saddles were found on the path.", "values": [{"quantity": "barrier", "definition": "The energy of saddle 1 less that of the surface before the step. It's the path's largest rise from a minimum to a later saddle.", "eV": {"r²SCAN+rVV10": 2.13, "CCSD(T) on a cluster": 2.31, "HSE06-D3(BJ)": 2.15, "rev-vdW-DF2": 2.02, "RPBE": 2.05, "ωB97M-V": 2.25}, "agreement": "The slab's 4 methods with dispersion span 0.23 eV, or 11% of r²SCAN+rVV10's value.", "zero_point_term_to_add_eV": {"r²SCAN+rVV10": -0.11}}, {"quantity": "reverse barrier", "definition": "The energy of saddle 1 less that of the path's end. It's the largest such rise on the way back from the path's end.", "eV": {"r²SCAN+rVV10": 0.1, "CCSD(T) on a cluster": 0.19, "HSE06-D3(BJ)": 0.19, "rev-vdW-DF2": 0.27, "RPBE": 0.26, "ωB97M-V": 0.19}, "agreement": "The slab's 4 methods with dispersion span 0.17 eV.", "zero_point_term_to_add_eV": {"r²SCAN+rVV10": 0.0}}, {"quantity": "reaction energy", "definition": "The energy of the products apart less that of the surface before the step. It's negative where the step releases energy. The surface after was relaxed from this path's end, and may not be in its lowest form.", "eV": {"r²SCAN+rVV10": 2.1, "CCSD(T) on a cluster": 2.21, "HSE06-D3(BJ)": 2.06, "rev-vdW-DF2": 1.81, "RPBE": 1.76, "ωB97M-V": 2.17}, "agreement": "The slab's 4 methods with dispersion agree on the sign, and span 0.36 eV, or 17% of r²SCAN+rVV10's value. RPBE, without dispersion, has the same sign as r²SCAN+rVV10.", "zero_point_term_to_add_eV": {"r²SCAN+rVV10": -0.18}}, {"quantity": "reaction energy to the lowest product found", "definition": "The same equation's energy, to the lowest product of a separate search over sites and conformers, which a learned potential proposed and DFT relaxed. No path to that product was calculated. This case's series take this value. Its route or site, before it relaxed: the group's H leaves with one of its own H atoms. In it Si84 is bonded to H87, H79 and Ge5.", "eV": {"r²SCAN+rVV10": 2.04, "HSE06-D3(BJ)": 2.02, "rev-vdW-DF2": 1.76, "RPBE": 1.71, "ωB97M-V": 2.19}, "agreement": "The slab's 4 methods with dispersion agree on the sign, and span 0.43 eV, or 21% of r²SCAN+rVV10's value. RPBE, without dispersion, has the same sign as r²SCAN+rVV10."}, {"quantity": "reaction energy before anything leaves", "definition": "The energy of the path's end less that of the surface before the step.", "eV": {"r²SCAN+rVV10": 2.03, "CCSD(T) on a cluster": 2.11, "HSE06-D3(BJ)": 1.96, "rev-vdW-DF2": 1.75, "RPBE": 1.79, "ωB97M-V": 2.05}, "agreement": "The slab's 4 methods with dispersion agree on the sign, and span 0.30 eV, or 15% of r²SCAN+rVV10's value. RPBE, without dispersion, has the same sign as r²SCAN+rVV10.", "zero_point_term_to_add_eV": {"r²SCAN+rVV10": -0.12}}, {"quantity": "desorption energy of what leaves", "definition": "The energy of the products apart less that of the path's end. It includes the surface's relaxation afterwards, and no barrier to it was searched for.", "eV": {"r²SCAN+rVV10": 0.07, "CCSD(T) on a cluster": 0.09, "HSE06-D3(BJ)": 0.1, "rev-vdW-DF2": 0.06, "RPBE": -0.03, "ωB97M-V": 0.12}, "agreement": "The slab's 4 methods with dispersion agree on the sign, and span 0.06 eV.", "zero_point_term_to_add_eV": {"r²SCAN+rVV10": -0.06}}], "rate_constants": {"about": "log₁₀ of rates in s⁻¹ over one saddle at one site, by harmonic transition-state theory. Each takes its method's energies, and r²SCAN+rVV10's quantum vibrations of the atoms that the zero-point terms cover, with those under 50 cm⁻¹ raised to that. The spread is that of the methods with dispersion. It isn't the whole error, since tunnelling, other paths, anharmonic motion and the other atoms' entropy are left out. None is given where a barrier is too low for the theory, or from a molecule that the method binds by under 3kT. They haven't been checked against measurements, and aren't rates of growth or etching.", "tables": [{"of": "From the surface before the step over saddle 1.", "rates": [{"celsius": 400, "log10_per_second": {"r²SCAN+rVV10": -2.0, "CCSD(T) on a cluster": -3.3, "HSE06-D3(BJ)": -2.1, "rev-vdW-DF2": -1.1, "RPBE": -1.4, "ωB97M-V": -2.8}, "spread_in_decades": 2.2}, {"celsius": 600, "log10_per_second": {"r²SCAN+rVV10": 1.6, "CCSD(T) on a cluster": 0.6, "HSE06-D3(BJ)": 1.5, "rev-vdW-DF2": 2.2, "RPBE": 2.0, "ωB97M-V": 0.9}, "spread_in_decades": 1.6}, {"celsius": 800, "log10_per_second": {"r²SCAN+rVV10": 3.8, "CCSD(T) on a cluster": 3.0, "HSE06-D3(BJ)": 3.7, "rev-vdW-DF2": 4.4, "RPBE": 4.2, "ωB97M-V": 3.3}, "spread_in_decades": 1.4}, {"celsius": 1000, "log10_per_second": {"r²SCAN+rVV10": 5.4, "CCSD(T) on a cluster": 4.7, "HSE06-D3(BJ)": 5.3, "rev-vdW-DF2": 5.8, "RPBE": 5.7, "ωB97M-V": 4.9}, "spread_in_decades": 1.1}]}]}, "states": {"about": "All of these are r²SCAN+rVV10's, unless a key names another method. An atom's number is its place in the cell, and a bonded neighbour is any atom within about 1.3 times the sum of the covalent radii, which at a saddle can be a mere contact. Energies count from the surface before the step, with any arriving gas far away. An imaginary wavenumber is from DFT's curvature along a direction that the optimiser's model gave, so its size is a lower limit. Stiff vibrations are the harmonic ones above 1300 cm⁻¹, of the atoms around the reacting bonds alone. Bader's charges are left out where their basins were doubtful, and on a slab with covalent bonds between like atoms, where their signs can mislead. Löwdin's are on another scale, and are too positive by the electrons that their orbitals miss, as their mean shows. A slab's gap and edges are those of the whole thin slab at its k-points, surface states and underside included, so they aren't the material's own. Those points omit Γ, so they can overstate even the slab's gap, and serve only to compare states. Where a molecule has no bound empty level, its LUMO is a state of its box. The dipole is the whole cell's, and is positive where its positive end is on top.", "in_order": [{"state": "the surface before the step", "is": "a minimum", "energy_eV": 0.0, "lengths_Å": {"H87–H85": 2.41, "Si84–H87": 1.49, "Si84–H85": 1.48}, "stiff_vibrations_per_cm": [2199, 2207, 2244], "bonded_neighbours_Å": {"Si84": "H85 1.48, H86 1.49, H87 1.49, Ge5 2.39", "H85": "Si84 1.48", "H87": "Si84 1.49"}, "loewdin_charges_e": {"Si84": 0.43, "H85": -0.08, "H87": -0.07, "mean of all atoms": 0.04}, "gap_eV": {"r²SCAN+rVV10": 2.04, "HSE06-D3(BJ)": 2.47}, "band_edges_from_the_vacuum_eV": {"r²SCAN+rVV10": {"highest_filled": -5.28, "lowest_empty": -3.24}, "HSE06-D3(BJ)": {"highest_filled": -5.52, "lowest_empty": -3.04}}, "dipole_e_Å": -0.01}, {"state": "the path's start", "is": "a minimum", "energy_eV": 0.01, "lengths_Å": {"H87–H85": 2.41, "Si84–H87": 1.48, "Si84–H85": 1.49}}, {"state": "saddle 1", "is": "a saddle", "energy_eV": 2.13, "lengths_Å": {"H87–H85": 1.1, "Si84–H87": 1.55, "Si84–H85": 1.65}, "angles_deg": {"Si84–H87–H85": 75, "Si84–H85–H87": 65}, "imaginary_wavenumber_per_cm": 963, "stiff_vibrations_per_cm": [1700, 2025, 2147], "bonded_neighbours_Å": {"Si84": "H86 1.50, H87 1.55, H85 1.65, Ge5 2.40", "H85": "Si84 1.65", "H87": "Si84 1.55"}, "loewdin_charges_e": {"Si84": 0.07, "H85": 0.11, "H87": 0.08, "mean of all atoms": 0.04}, "gap_eV": {"r²SCAN+rVV10": 2.0, "HSE06-D3(BJ)": 2.44}, "dipole_e_Å": 0.03}, {"state": "intermediate 1", "is": "a minimum", "energy_eV": 2.01, "lengths_Å": {"H87–H85": 0.82, "Si84–H87": 1.75, "Si84–H85": 1.85}}, {"state": "saddle 2", "is": "a saddle", "energy_eV": 2.04, "lengths_Å": {"H87–H85": 0.77, "Si84–H87": 2.11, "Si84–H85": 2.28}, "angles_deg": {"Si84–H87–H85": 93, "Si84–H85–H87": 68}, "imaginary_wavenumber_per_cm": 95, "stiff_vibrations_per_cm": [2045, 3987], "bonded_neighbours_Å": {"Si84": "H86 1.52, Ge5 2.47", "H85": "H87 0.77", "H87": "H85 0.77"}, "loewdin_charges_e": {"Si84": 0.11, "H85": 0.09, "H87": 0.07, "mean of all atoms": 0.04}, "gap_eV": {"r²SCAN+rVV10": 1.9, "HSE06-D3(BJ)": 2.35}, "dipole_e_Å": 0.06}, {"state": "the path's end", "is": "a minimum", "energy_eV": 2.03, "lengths_Å": {"H87–H85": 0.75, "Si84–H87": 2.64, "Si84–H85": 2.78}, "stiff_vibrations_per_cm": [2035, 4311], "bonded_neighbours_Å": {"Si84": "H86 1.52, H79 1.88, Ge5 2.48", "H85": "H87 0.75", "H87": "H85 0.75"}, "loewdin_charges_e": {"Si84": 0.11, "H85": 0.05, "H87": 0.04, "mean of all atoms": 0.04}, "gap_eV": {"r²SCAN+rVV10": 1.76, "HSE06-D3(BJ)": 2.24}, "dipole_e_Å": -0.03, "other_bonds_since_the_reactants": "H79–Si84 formed"}, {"state": "the surface after the step", "is": "a minimum", "stiff_vibrations_per_cm": [2024], "bonded_neighbours_Å": {"Si84": "H86 1.52, H79 1.84, Ge5 2.48"}, "loewdin_charges_e": {"Si84": 0.11, "mean of all atoms": 0.04}, "gap_eV": {"r²SCAN+rVV10": 1.65, "HSE06-D3(BJ)": 2.13}, "band_edges_from_the_vacuum_eV": {"r²SCAN+rVV10": {"highest_filled": -5.33, "lowest_empty": -3.68}, "HSE06-D3(BJ)": {"highest_filled": -5.56, "lowest_empty": -3.43}}, "dipole_e_Å": -0.09, "other_bonds_since_the_reactants": "H79–Si84 formed"}, {"state": "the leaving gas", "is": "a molecule of H₂", "lengths_Å": {"H87–H85": 0.74}, "stiff_vibrations_per_cm": [4428], "bonded_neighbours_Å": {"H85": "H87 0.74", "H87": "H85 0.74"}, "loewdin_charges_e": {"H85": 0.04, "H87": 0.04, "mean of all atoms": 0.04}, "homo_lumo_gap_eV": {"r²SCAN+rVV10": 10.91, "HSE06-D3(BJ)": 11.48}}]}, "structures": {"about": "Positions in Å of the reacting groups and the atoms that hold them, with the vacuum along +z. The slab is periodic in its plane, so two bonded atoms may be printed a cell apart. The minima and saddles are r²SCAN+rVV10's.", "the path's start": "Ge5 5.79 2.72 14.96; H79 7.72 5.96 16.08; Si84 5.72 3.53 17.20; H85 5.85 2.29 18.02; H86 6.83 4.45 17.56; H87 4.42 4.17 17.52", "saddle 1": "Ge5 5.81 2.71 14.96; H79 7.72 5.94 16.09; Si84 5.86 3.94 17.02; H85 5.55 2.40 17.52; H86 7.17 3.66 17.68; H87 4.89 3.17 17.95", "saddle 2": "Ge5 5.87 2.86 15.00; H79 7.49 5.78 16.02; Si84 6.19 4.41 16.91; H85 5.75 2.45 17.99; H86 7.51 3.75 17.27; H87 5.30 3.03 18.23", "the path's end": "Ge5 5.90 2.90 15.01; H79 7.39 5.75 16.01; Si84 6.27 4.51 16.87; H85 5.85 2.12 18.22; H86 7.60 3.83 17.18; H87 5.38 2.63 18.49"}, "run_times": ["relaxations with the learned potential PET-MAD and D3(BJ) (87 atoms): 23 s on 8 vCPUs (AMD EPYC).", "search for the step's paths with the learned potential PET-MAD and D3(BJ) (87 atoms): 682 s on 16 vCPUs (Intel Xeon).", "r²SCAN+rVV10 relaxation in our DFT code, with the learned potential PET-MAD choosing the steps, 4 runs (85 to 87 atoms): 32 to 47 s each on 16 vCPUs (AMD EPYC, Intel Xeon).", "r²SCAN+rVV10 single point in our DFT code, with a search for lower electronic states, 11 runs (85 to 87 atoms): 63 to 282 s each on 16 vCPUs (AMD EPYC).", "r²SCAN+rVV10 search for saddles and their ends in our DFT code, with the learned potential PET-MAD choosing the steps (87 atoms): 1,100 s on 16 vCPUs (AMD EPYC).", "search for the lowest product with the learned potential PET-MAD and D3(BJ) (87 atoms): 76 s on 16 vCPUs (Intel Xeon).", "r²SCAN+rVV10 relaxation of a molecule in our DFT code, with the learned potential PET-MAD choosing the steps (2 atoms): 21 s on 8 vCPUs (AMD EPYC).", "r²SCAN+rVV10 single point of a molecule in our DFT code, with a search for lower electronic states (2 atoms): 32 s on 8 vCPUs (AMD EPYC).", "rev-vdW-DF2 single point in our DFT code, with a search for lower electronic states, 2 runs (85 to 87 atoms): 51 to 82 s each on 16 vCPUs (AMD EPYC, AMD EPYC 9755).", "RPBE single point in our DFT code, with a search for lower electronic states, 2 runs (85 to 87 atoms): 31 to 36 s each on 16 vCPUs (AMD EPYC).", "HSE06-D3(BJ) single point in our DFT code, with a search for lower electronic states (85 atoms): 17 s on one H100.", "ωB97M-V single point in our DFT code, with a search for lower electronic states (85 atoms): 41 s on one H100.", "rev-vdW-DF2 single point of a molecule in our DFT code, with a search for lower electronic states (2 atoms): 14 s on 8 vCPUs (AMD EPYC).", "RPBE single point of a molecule in our DFT code, with a search for lower electronic states (2 atoms): 7 s on 8 vCPUs (Intel Xeon).", "HSE06-D3(BJ) single point of a molecule in our DFT code, with a search for lower electronic states (2 atoms): 14 s on 8 vCPUs (Intel Xeon).", "ωB97M-V single point of a molecule in our DFT code, with a search for lower electronic states (2 atoms): 38 s on 8 vCPUs (AMD EPYC).", "HSE06-D3(BJ) single point in our DFT code, with a search for lower electronic states (87 atoms): 17 s on one H200.", "ωB97M-V single point in our DFT code, with a search for lower electronic states (87 atoms): 35 s on one H200.", "rev-vdW-DF2 single points on 4 structures in our DFT code, with a search for lower electronic states (87 atoms): 229 s on 16 vCPUs (AMD EPYC).", "RPBE single points on 4 structures in our DFT code, with a search for lower electronic states (87 atoms): 208 s on 16 vCPUs (AMD EPYC).", "HSE06-D3(BJ) single points on 4 structures in our DFT code, with a search for lower electronic states (87 atoms): 52 s on one H200.", "ωB97M-V single points on 4 structures in our DFT code, with a search for lower electronic states (87 atoms): 140 s on one H200.", "r²SCAN+rVV10 force constants by finite differences in our DFT code, 5 runs (85 to 87 atoms): 135 to 299 s each on 16 vCPUs (AMD EPYC).", "r²SCAN+rVV10 force constants by finite differences in our DFT code (2 atoms): 26 s on 8 vCPUs (Intel Xeon).", "single points of a molecule or a capped cluster in HSE06-D3(BJ), ωB97M-V, r²SCAN+rVV10, in a triple-zeta basis, in our DFT code, 6 runs (2 to 13 atoms): 5 to 10 s each on 8 vCPUs (AMD EPYC).", "CCSD(T) of a molecule or a capped cluster in a triple-zeta basis, with MP2 in a quadruple-zeta one, in our DFT code, 6 runs (2 to 13 atoms): 4 to 50 s each on 8 vCPUs (AMD EPYC)."]}